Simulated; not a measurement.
{"formula": "TiCoAl", "space_group": "P-62m", "property": "relaxed structure and formation energy", "method": {"name": "r²SCAN", "program": "dft", "known_error": "On magnetic metals in our tests, it missed measured formation enthalpies by 0.08 eV per atom and volumes by 2% on average. Its competing phases and elements may have used any of our builds. Put on one zero, their energies agreed within 0.13 meV per atom in nine of ten, but about one magnetic run in fifty ended in another state."}, "notes": ["A learned potential took the relaxation's first steps, and DFT finished it. No distortion of lower symmetry was looked for, except any that an order of spins or orbitals brings, so the crystal may be unstable against one.", "The hull is built from a list of measured and predicted phases of these elements, in the same method. Most of those were relaxed by a learned potential and then loosely by DFT, which in a few left the potential's cell as it was.", "In our tests the cohesive energies of 22 transition metals missed by 0.4 eV per atom on average, and a compound carries its elements' errors in proportion.", "The states at the Fermi level are averaged over about 0.1 eV.", "A label such as Co1 counts that element's sites, in the structure's order.", "The formation energy is relative to ω-Ti (lower in r²SCAN than its usual form), ferromagnetic fcc Co (lower in r²SCAN than its usual form) and fcc Al.", "Our list of phases has no other structure of this formula, so none was compared.", "r²SCAN puts the magnetic metals Cr, Fe and Co too low in energy beside many of their compounds, so one that has been made can seem unstable, most of all where that element is among its competing phases. In our tests, the formation energies of CoSb, Co₂P, Zr₂Co, HfCo₂, FeGe, FeSi and Cr₃Si lay about 0.1 to 0.2 eV per atom above measured ones, but those of Pt's alloys with Cr or Fe (CrPt₃, FePt, FePt₃ and Fe₃Pt) lay about as far below.", "r²SCAN can give a metal moments that are too large, or that the real one lacks, and can choose the wrong order."], "caution": "Some of these results are doubtful; see the notes after them.", "structure": {"cell": {"a": 6.904, "c": 2.978}, "sites": [["Ti", "3f", 0.3944, 0, 0], ["Co", "1a", 0, 0, 0], ["Co", "2d", "1/3", "2/3", 0.5], ["Al", "3g", 0.7298, 0, 0.5]], "relaxed_in": "r²SCAN", "before_relaxation": {"source": "a calculated one from the Open Quantum Materials Database", "space_group": "P-62m", "cell": {"a": 6.905, "c": 2.958}, "sites": [["Ti", "3f", 0.3953, 0, 0], ["Co", "1a", 0, 0, 0], ["Co", "2d", "1/3", "2/3", 0.5], ["Al", "3g", 0.7286, 0, 0.5]]}}, "values": {"formation_energy_eV_per_atom": -0.464, "energy_above_hull_meV_per_atom": 87, "cohesive_energy_eV_per_atom": 4.8, "band_gap_eV": 0.0, "states_at_fermi_level_per_eV_per_atom": 0.61, "unenhanced_sommerfeld_coefficient_mJ_per_K2_per_mol_of_atoms": 1.45, "density_g_per_cm3": 5.42, "volume_Å3_per_atom": 13.66, "magnetic_order": "ferrimagnetic", "kind_of_order_is_decided_in_this_method": false, "net_moment_μB_per_formula_unit": 0.15, "dimensions_of_bonding": 3, "is_polar": false, "nearest_neighbours_Å": {"Co–Al": 2.39, "Ti–Co": 2.59}, "neighbours": {"Ti": "5 Co (4 at 2.59 and 1 at 2.72 Å), 6 Al (2 at 2.75 and 4 at 2.83 Å) and 2 Ti at 2.98 Å", "Co1": "6 Al at 2.39 Å and 3 Ti at 2.72 Å", "Co2": "3 Al at 2.55 Å, 6 Ti at 2.59 Å and 2 Co at 2.98 Å", "Al": "4 Co (2 at 2.39 and 2 at 2.55 Å), 6 Ti (2 at 2.75 and 4 at 2.83 Å) and 2 Al at 2.98 Å"}, "lowest_mixture_of_other_formulas": [{"formula": "Co2TiAl", "space_group": "Fm-3m", "share_of_atoms": 0.667, "formation_energy_eV_per_atom": -0.604, "structure_is_from": "the Materials Project"}, {"formula": "TiAl", "space_group": "P4/mmm", "share_of_atoms": 0.333, "formation_energy_eV_per_atom": -0.444, "structure_is_from": "the Materials Project"}], "energy_above_that_mixture_meV_per_atom": 87}, "notes_on_the_results": {"notes": ["The relaxed crystal is itself among the listed phases, one from OQMD.", "The magnetic order is undecided, since most of the net moment is that of Co spins, alone or in chains or layers, on which the other spins' couplings largely cancel, and no order was obtained that differs only in that these alternate."]}, "run_times": {"relaxation_and_ground_state": ["The learned potential PET-OMat, first guess at the structure, which DFT may not use (9 atoms): 10 s on 4 vCPUs (Intel Xeon).", "r²SCAN single point, 8 runs (9 atoms): from 11 s (128 k-points, spin-polarised) to 68 s (833 k-points, spin-polarised) on 4 vCPUs, summing to 3.8 min.", "r²SCAN single point, 10 runs (spin-polarised): from 8 s (18 atoms, 150 k-points, light settings) to 37 s (18 atoms, 544 k-points) on 16 vCPUs (AMD EPYC), summing to 3.5 min.", "r²SCAN relaxation, with its SCF unconverged (9 atoms, 468 k-points, spin-polarised): 90 s on 16 vCPUs (AMD EPYC).", "r²SCAN relaxation (9 atoms, 468 k-points, spin-polarised, 5 steps): 3.1 min on 16 vCPUs (AMD EPYC).", "r²SCAN relaxation, 6 runs (spin-polarised): from 21 s (9 atoms, 1,088 k-points, 5 steps) to 69 s (18 atoms, 544 k-points, 4 steps) on 16 vCPUs (AMD EPYC), summing to 4.1 min.", "r²SCAN single point with band energies (9 atoms, 1,088 k-points, bands at 228 k-points, spin-polarised): 17 s on 16 vCPUs (AMD EPYC).", "Together these used 3.6 vCPU-hours."]}}